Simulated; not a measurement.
{"material": "amorphous SiO₂/largely crystalline HfO₂ with an oxide layer of 75% B and 25% La", "family": "dipole layers between amorphous silica and largely crystalline hafnia", "design": {"dopant": "B", "codopant": "La", "share": 25}, "added_cations_1e14_per_cm2": {"B": 5.44, "La": 1.81}, "method": "Learned potentials made this structure. NEP89 quenched the two films, and PET-MAD relaxed them, and then, with every mass set to 25 u, melted the middle of the stack at 5000 K, held it at 3200 K for 4.5 ps, cooled it to 1400 K in 9 ps and then to 100 K, and relaxed it. r²SCAN at 500 eV (PAW, Γ point, dipole correction) then relaxed it for up to 12 steps, towards 0.12 eV/Å. Atoms tagged 0 stayed where the potentials put them, and those tagged 2 moved as one body. The undoped stacks' and crystalline oxides' values were calculated beforehand in the DFT code, with the same PAW files. A threshold shift is the vacuum step of a blank, which is the same stack with a layer of HfO₂, less this stack's.", "check_against_measurements": "This method missed its check: for six elements, differences between mean shifts were 0.32 V off, where 0.25 was allowed and predicting no change gives 0.44. That supports a large change's direction, and not its size. The other quantities are unchecked.", "limits": "There is no silicon channel, gate metal or fixed charge, and the layer was put at the interface by hand. The potentials have no explicit long-range electrostatics. PET-MAD's energies favour large dipoles more than r²SCAN's do, so it probably exaggerates differences between layers. The slab's free faces can set its gap. The melt's height is fixed by an assumed volume for each oxide, which the added thickness mostly repeats.", "note": "This is one small glass. Its step scatters from glass to glass by 0.6 to 1.2 V, depending on the layer, so only the mean of many is a prediction. A state's shares are as the DFT code divides it among the atoms, and another division would give other shares.", "zero_of_the_shifts": "The blank only adds HfO₂ to HfO₂, which should shift nothing, yet its vacuum step lies 0.26 ± 0.05 V from that of the stack with no layer, for an unknown cause. So the zero of these shifts is unsure by about that much, and those from the blank were mostly more negative than the measured ones.", "threshold_shift_of_all_cells_V": {"mean": -0.348, "standard_error": 0.078, "cells": 126, "mean_from_the_stack_with_no_layer": -0.085}, "r2SCAN": {"vacuum_step_hafnia_less_silica_eV": -1.5, "slab_gap_eV": 4.264, "highest_filled_state_shares": {"Si": 0.02, "O": 0.95, "Hf": 0.0, "B": 0.0, "La": 0.02}, "lowest_empty_state_shares": {"Si": 0.0, "O": 0.4, "Hf": 0.59, "B": 0.0, "La": 0.0}, "threshold_shift_V": -0.009, "largest_force_left_eV_per_angstrom": 0.093, "dopants": {"B": {"effective_coordination_number": 3.12, "oxygen_bond_angstrom": 1.382, "share_of_its_oxygens_on_Si": 0.28, "share_of_its_oxygens_on_Hf": 0.67}, "La": {"effective_coordination_number": 4.39, "oxygen_bond_angstrom": 2.358, "share_of_its_oxygens_on_Si": 0.5, "share_of_its_oxygens_on_Hf": 0.6}}, "Si_O_Si_bridges": 43, "oxygens_on_one_Si": 10, "O_O_bonds": 0}, "structure_from_the_learned_potentials": {"cell_angstrom": [10.5, 10.5, 29.0], "elements": "Si O O O O O O Si O Si O O Si O Si Si O O O O O O O Si O Si Si Si O Si O O Si O Si O O O Si Si O O O O O O Si Si O O O O O O Si Si O O O O O Si Si O O O O Si O Si O Si O Hf Hf O Hf Hf Hf O O Hf Hf O O Hf Hf O Hf O O O O O O O Hf O Hf Hf O O O Hf O O O O O O Hf O O Hf O O O Hf O O O Hf O O O Hf O Hf O O O O O O O Hf Hf O Hf Hf O O O O O B B O B O O B B O O O O La O O La O O B", "tags": "00010101010100010110011010101001110000010110100111100011001011001011111012222121222122121121212221111221221122111111122222211221112121211221211111111111111111111111", "positions_angstrom": [[4.192, 7.309, 6.315], [10.113, 2.678, 6.991], [5.676, 0.878, 5.193], [3.882, 1.391, 13.96], [7.445, 2.252, 6.698], [1.806, 6.473, 12.489], [2.158, 2.069, 6.469], [6.933, 7.744, 13.607], [2.629, 6.923, 6.087], [0.529, 2.606, 11.996], [1.363, 6.406, 8.415], [4.063, 3.178, 10.151], [7.486, 5.762, 8.649], [6.693, 7.176, 8.536], [5.198, 10.013, 6.012], [8.353, 0.287, 9.848], [8.448, 8.192, 6.448], [7.299, 3.085, 16.145], [7.85, 4.912, 9.966], [10.499, 6.681, 6.048], [5.989, 3.708, 5.325], [3.45, 0.852, 11.317], [2.393, 5.283, 10.458], [3.377, 1.341, 7.265], [10.135, 9.286, 13.39], [1.363, 6.176, 6.788], [9.755, 0.169, 12.569], [5.959, 2.256, 6.075], [7.15, 8.511, 12.19], [1.162, 3.162, 7.151], [6.44, 9.789, 7.033], [6.598, 3.774, 14.08], [1.26, 4.993, 9.378], [9.48, 10.484, 10.98], [8.837, 1.728, 7.295], [5.156, 6.067, 5.955], [8.263, 9.516, 8.851], [6.666, 4.734, 7.695], [5.213, 7.354, 9.153], [9.06, 4.438, 10.948], [4.788, 8.552, 5.409], [2.861, 9.546, 13.305], [4.884, 5.9, 9.913], [4.737, 2.256, 7.175], [6.912, 0.215, 10.595], [1.644, 3.34, 8.706], [6.424, 5.077, 6.101], [6.131, 9.483, 11.324], [5.25, 10.116, 12.48], [5.974, 4.205, 11.618], [0.988, 3.704, 13.052], [8.926, 6.031, 7.966], [8.643, 1.626, 8.903], [3.774, 10.405, 6.681], [3.794, 0.252, 12.789], [6.859, 4.785, 12.828], [4.245, 7.67, 7.912], [7.83, 5.786, 5.6], [5.296, 8.558, 10.248], [1.404, 4.589, 6.464], [9.562, 2.923, 11.298], [9.525, 8.752, 14.809], [8.938, 6.659, 6.455], [8.978, 0.225, 6.683], [0.519, 1.156, 12.754], [2.813, 1.052, 8.762], [10.37, 5.054, 10.2], [2.987, 1.909, 10.197], [1.607, 2.446, 10.835], [4.571, 4.562, 10.868], [6.414, 6.249, 13.324], [8.029, 9.513, 7.241], [6.336, 8.622, 18.65], [9.517, 1.546, 23.381], [4.27, 9.38, 22.28], [0.771, 7.941, 23.804], [6.018, 1.545, 23.381], [0.945, 3.443, 18.345], [9.517, 6.796, 23.379], [4.158, 9.58, 20.094], [2.519, 8.263, 21.987], [7.767, 9.383, 22.283], [2.519, 6.793, 23.376], [4.503, 6.526, 18.96], [0.765, 5.5, 23.746], [0.768, 4.129, 22.278], [9.592, 5.684, 19.713], [7.763, 5.502, 23.753], [2.443, 0.376, 19.755], [0.701, 9.708, 20.177], [7.77, 2.695, 23.807], [0.077, 7.116, 18.776], [6.019, 3.015, 21.991], [8.427, 4.892, 12.393], [7.77, 7.944, 23.807], [4.268, 7.941, 23.805], [7.767, 4.132, 22.281], [8.956, 10.043, 15.665], [0.871, 8.506, 17.709], [5.664, 1.534, 19.75], [8.013, 9.428, 20.123], [2.519, 3.013, 21.986], [4.266, 2.692, 23.805], [3.677, 5.753, 17.043], [7.764, 0.253, 23.755], [9.506, 0.294, 21.796], [0.743, 1.61, 19.193], [2.608, 4.306, 17.811], [0.771, 2.691, 23.805], [2.514, 0.289, 21.795], [8.05, 1.377, 15.144], [7.758, 7.063, 19.758], [3.117, 5.596, 15.17], [4.665, 1.017, 16.072], [2.709, 1.369, 16.368], [4.948, 3.244, 15.804], [8.531, 0.918, 13.298], [0.769, 9.379, 22.279], [9.517, 8.267, 21.992], [6.014, 0.292, 21.795], [0.765, 0.25, 23.748], [4.268, 4.13, 22.278], [2.515, 5.538, 21.794], [5.851, 3.464, 19.217], [3.746, 1.859, 19.938], [6.019, 6.793, 23.38], [6.012, 5.542, 21.793], [6.243, 5.596, 19.476], [2.518, 9.641, 18.176], [3.682, 4.955, 12.246], [4.269, 0.25, 23.751], [0.639, 4.421, 20.128], [6.02, 8.266, 21.992], [5.153, 7.199, 16.506], [9.506, 5.542, 21.794], [7.786, 3.34, 18.168], [9.48, 0.39, 19.689], [9.518, 3.017, 21.992], [2.519, 1.544, 23.378], [4.353, 8.521, 18.324], [4.268, 5.499, 23.75], [4.545, 9.4, 16.314], [7.947, 4.448, 20.145], [2.555, 7.36, 17.238], [6.328, 0.692, 15.09], [1.356, 1.438, 16.377], [5.228, 8.317, 15.752], [5.783, 8.425, 14.524], [7.375, 8.378, 19.463], [5.446, 0.956, 17.905], [0.816, 2.696, 16.35], [9.696, 0.21, 16.838], [6.208, 3.466, 15.361], [0.606, 0.288, 16.429], [0.211, 8.106, 15.721], [8.98, 1.426, 17.034], [9.682, 9.799, 17.961], [2.268, 7.699, 14.272], [7.008, 5.185, 17.774], [8.314, 7.747, 14.472], [2.66, 3.44, 14.508], [9.608, 4.285, 18.1], [7.899, 1.71, 19.524], [2.518, 5.605, 11.806]]}, "structure_after_r2SCAN": {"cell_angstrom": [10.5, 10.5, 29.0], "elements": "Si O O O O O O Si O Si O O Si O Si Si O O O O O O O Si O Si Si Si O Si O O Si O Si O O O Si Si O O O O O O Si Si O O O O O O Si Si O O O O O Si Si O O O O Si O Si O Si O Hf Hf O Hf Hf Hf O O Hf Hf O O Hf Hf O Hf O O O O O O O Hf O Hf Hf O O O Hf O O O O O O Hf O O Hf O O O Hf O O O Hf O O O Hf O Hf O O O O O O O Hf Hf O Hf Hf O O O O O B B O B O O B B O O O O La O O La O O B", "tags": "00010101010100010110011010101001110000010110100111100011001011001011111012222121222122121121212221111221221122111111122222211221112121211221211111111111111111111111", "positions_angstrom": [[4.192, 7.309, 6.315], [10.113, 2.678, 6.991], [5.676, 0.878, 5.193], [3.838, 1.466, 13.862], [7.445, 2.252, 6.698], [1.826, 6.469, 12.424], [2.158, 2.069, 6.469], [6.869, 7.742, 13.566], [2.629, 6.923, 6.087], [0.516, 2.634, 11.961], [1.363, 6.406, 8.415], [4.106, 3.165, 10.106], [7.486, 5.762, 8.649], [6.693, 7.176, 8.536], [5.198, 10.013, 6.012], [8.328, 0.294, 9.837], [8.448, 8.192, 6.448], [7.178, 3.196, 16.156], [7.866, 4.917, 9.959], [10.499, 6.681, 6.048], [5.989, 3.708, 5.325], [3.425, 0.807, 11.245], [2.447, 5.284, 10.408], [3.377, 1.341, 7.265], [10.061, 9.331, 13.365], [1.363, 6.176, 6.788], [9.724, 0.225, 12.545], [5.959, 2.256, 6.075], [7.097, 8.499, 12.148], [1.162, 3.162, 7.151], [6.44, 9.789, 7.033], [6.674, 3.726, 14.022], [1.276, 4.999, 9.37], [9.447, 10.488, 10.97], [8.837, 1.728, 7.295], [5.156, 6.067, 5.955], [8.263, 9.516, 8.851], [6.666, 4.734, 7.695], [5.213, 7.354, 9.153], [9.086, 4.45, 10.923], [4.788, 8.552, 5.409], [2.833, 9.598, 13.288], [4.909, 5.901, 9.911], [4.737, 2.256, 7.175], [6.88, 0.229, 10.568], [1.644, 3.34, 8.706], [6.424, 5.077, 6.101], [6.095, 9.501, 11.298], [5.234, 10.152, 12.46], [5.995, 4.193, 11.584], [0.852, 3.743, 13.047], [8.926, 6.031, 7.966], [8.643, 1.626, 8.903], [3.774, 10.405, 6.681], [3.769, 0.284, 12.741], [6.884, 4.773, 12.785], [4.245, 7.67, 7.912], [7.83, 5.786, 5.6], [5.261, 8.572, 10.23], [1.404, 4.589, 6.464], [9.576, 2.919, 11.203], [9.408, 8.832, 14.777], [8.938, 6.659, 6.455], [8.978, 0.225, 6.683], [0.521, 1.169, 12.685], [2.813, 1.052, 8.762], [10.403, 5.085, 10.21], [3.003, 1.926, 10.178], [1.691, 2.548, 10.89], [4.591, 4.548, 10.837], [6.405, 6.221, 13.308], [8.029, 9.513, 7.241], [6.168, 8.723, 18.556], [9.334, 1.787, 23.246], [4.086, 9.62, 22.145], [0.587, 8.181, 23.669], [5.835, 1.785, 23.246], [0.74, 3.625, 18.209], [9.334, 7.036, 23.245], [3.989, 9.784, 19.986], [2.336, 8.504, 21.852], [7.584, 9.623, 22.148], [2.335, 7.033, 23.242], [4.284, 6.711, 18.902], [0.582, 5.74, 23.612], [0.585, 4.37, 22.143], [9.455, 5.897, 19.591], [7.58, 5.743, 23.618], [2.284, 0.585, 19.625], [0.54, 9.926, 20.035], [7.586, 2.935, 23.672], [0.03, 7.286, 18.738], [5.835, 3.256, 21.857], [8.457, 4.895, 12.372], [7.586, 8.184, 23.673], [4.084, 8.181, 23.671], [7.584, 4.373, 22.146], [8.832, 10.142, 15.586], [0.767, 8.688, 17.651], [5.473, 1.772, 19.653], [7.819, 9.665, 19.983], [2.335, 3.253, 21.851], [4.083, 2.932, 23.671], [3.529, 5.906, 16.991], [7.58, 0.494, 23.621], [9.323, 0.534, 21.661], [0.572, 1.804, 19.062], [2.426, 4.452, 17.706], [0.587, 2.932, 23.67], [2.33, 0.529, 21.66], [7.982, 1.526, 15.092], [7.678, 7.283, 19.642], [3.004, 5.717, 15.12], [4.56, 1.118, 15.952], [2.582, 1.484, 16.201], [4.864, 3.342, 15.648], [8.53, 1.022, 13.271], [0.586, 9.62, 22.144], [9.334, 8.508, 21.857], [5.83, 0.533, 21.661], [0.582, 0.491, 23.614], [4.085, 4.371, 22.144], [2.332, 5.779, 21.659], [5.652, 3.71, 19.145], [3.56, 2.084, 19.83], [5.835, 7.033, 23.245], [5.829, 5.782, 21.659], [6.08, 5.894, 19.374], [2.404, 9.842, 18.051], [3.69, 4.926, 12.217], [4.085, 0.49, 23.616], [0.461, 4.596, 20.004], [5.836, 8.506, 21.857], [5.017, 7.315, 16.45], [9.323, 5.783, 21.66], [7.579, 3.604, 18.133], [9.296, 0.609, 19.509], [9.335, 3.257, 21.857], [2.335, 1.784, 23.244], [4.186, 8.691, 18.216], [4.085, 5.739, 23.615], [4.477, 9.522, 16.2], [7.765, 4.697, 20.025], [2.434, 7.542, 17.122], [6.279, 0.809, 15.048], [1.226, 1.539, 16.274], [5.134, 8.407, 15.672], [5.716, 8.447, 14.454], [7.24, 8.576, 19.345], [5.25, 1.128, 17.826], [0.67, 2.792, 16.253], [9.573, 0.282, 16.758], [6.146, 3.529, 15.287], [0.491, 0.375, 16.362], [0.078, 8.198, 15.704], [8.882, 1.496, 17.0], [9.526, 9.88, 17.879], [2.086, 7.774, 14.198], [6.757, 5.406, 17.658], [8.24, 7.784, 14.442], [2.582, 3.545, 14.439], [9.423, 4.512, 17.972], [7.708, 1.943, 19.425], [2.552, 5.607, 11.756]]}, "run_times": ["melt and quench of 2 cells with the learned potential PET-MAD, 64 runs (164 atoms): 2,804 to 8,060 s each on 4 vCPUs (AMD EPYC, Intel Xeon).", "r²SCAN relaxation, 128 runs (164 atoms): 140 to 1,223 s each on 16 vCPUs (AMD EPYC, Intel Xeon).", "HSE06 single point, 4 runs (164 atoms): 433 to 554 s each on 16 vCPUs (AMD EPYC)."]}